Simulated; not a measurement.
{"formula": "Pd2HfAl", "space_group": "Fm-3m", "property": "relaxed structure and ground state", "method": {"name": "r²SCANh", "program": "dft", "in_general": "The crystal is relaxed with density functional theory in a plane-wave PAW code, using r²SCANh, a hybrid of r²SCAN with a tenth of exact exchange, with spin. DFT starts from a learned potential's guess (PET-MAD or PET-OMat) where that lies near the starting structure, and from the starting structure too where the guess goes far. A few collinear magnetic orders are tried wherever a moment survives, and the relaxation keeps the starting symmetry unless such an order lowers it. All this is at 0 K, for perfectly ordered crystals, without zero-point energy, spin–orbit coupling, a Hubbard U or long-range dispersion forces. Here r²SCAN relaxes each crystal first and searches its magnetic orders. r²SCANh then relaxes it again on a coarser k-mesh, and its energy is corrected to the usual mesh by the change that r²SCAN shows between the two. That leaves an error of about 2 meV per atom in an insulator, and up to 20 in a metal. Where both functionals give a crystal no moments and a gap of over 0.15 eV, and r²SCAN shows that the coarser mesh displaces its structure, that is corrected in the same way."}, "notes": ["r²SCANh began from r²SCAN's result, and ran on a coarser k-mesh. Its energy is corrected to the usual mesh by the change that r²SCAN shows between the two, which in a metal leaves it uncertain by 5 to 20 meV per atom."], "structure": {"cell": {"a": 6.378}, "sites": [["Pd", "8c", 0.25, 0.25, 0.25], ["Hf", "4a", 0, 0, 0], ["Al", "4b", 0.5, 0.5, 0.5]], "relaxed_in": "r²SCANh", "starting_structure": "a calculated one from the Materials Project", "before_relaxation": {"space_group": "Fm-3m", "cell": {"a": 6.379}, "sites": [["Pd", "8c", 0.25, 0.25, 0.25], ["Hf", "4a", 0, 0, 0], ["Al", "4b", 0.5, 0.5, 0.5]]}}, "values": {"volume_Å3_per_atom": 16.21, "density_g_per_cm3": 10.71, "formation_energy_eV_per_atom": -0.896, "band_gap_eV": 0.0, "magnetic_order": "none"}, "notes_on_the_results": {"notes": ["Relaxed Pd₂HfAl: space group Fm-3m, 4 atoms in the primitive cell, 16.21 Å³ per atom, 10.71 g/cm³", "Neighbours: Pd has 4 Hf at 2.76 Å, 4 Al at 2.76 Å and 6 Pd at 3.19 Å. Hf has 8 Pd at 2.76 Å and 6 Al at 3.19 Å. Al has 8 Pd at 2.76 Å and 6 Hf at 3.19 Å.", "Formation energy: −0.896 eV per atom, from fcc Pd (space group Fm-3m, ferromagnetic in the lowest state that our search found in r²SCANh, unlike the real metal), hcp Hf (space group P6_3/mmc) and fcc Al (space group Fm-3m).", "Magnetism: no moments. No lower state with moments came from a search in r²SCAN, or from a start with high spins in r²SCANh.", "r²SCAN had relaxed the crystal to 16.28 Å³ per atom.", "Band gap (r²SCANh): none, so it is a metal."]}, "run_times": {"this_calculation": ["r²SCAN single point, 9 runs: from 3 s (4 atoms, 5×5×5 k-mesh, spin-polarised) to 9 s (8 atoms, 256 k-points, spin-polarised, light settings) on 4 vCPUs, summing to 52 s.", "r²SCAN relaxation, 2 runs (4 atoms, 4 steps): 6 s (8×8×8 k-mesh) and 9 s (15×15×15 k-mesh) on 4 vCPUs (AMD EPYC).", "r²SCANh single point, 3 runs (4 atoms, 7×7×7 k-mesh): from 17 s to 48 s (spin-polarised) on 16 vCPUs, summing to 1.8 min.", "r²SCANh relaxation (4 atoms, 7×7×7 k-mesh, 4 steps): 57 s on 16 vCPUs (AMD EPYC).", "Together these used 48 vCPU-minutes."]}}